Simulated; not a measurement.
{"formula": "Ca12Pd6Sn", "space_group": "Im-3", "property": "relaxed structure and formation energy", "method": {"name": "r²SCAN", "program": "dft", "known_error": "On alloys and other crystals with few anions or none in our tests, it missed measured formation enthalpies by 0.05 eV per atom and volumes by 1.5% on average. Its competing phases and elements may have used any of our builds. Put on one zero, their energies agreed within 0.13 meV per atom in nine of ten, but about one magnetic run in fifty ended in another state."}, "notes": ["A learned potential took the relaxation's first steps, and DFT finished it. No distortion of lower symmetry was looked for, except any that an order of spins or orbitals brings, so the crystal may be unstable against one.", "The values with spin–orbit coupling rest on a further run, with no atom moved and the spins started along c. All the others leave it out.", "The hull is built from a list of measured and predicted phases of these elements, in the same method. Most of those were relaxed by a learned potential and then loosely by DFT, which in a few left the potential's cell as it was.", "In our tests the cohesive energies of 22 transition metals missed by 0.4 eV per atom on average, and a compound carries its elements' errors in proportion.", "The states at the Fermi level are averaged over about 0.1 eV.", "The formation energy is relative to fcc Ca, fcc Pd (ferromagnetic in r²SCAN, unlike the real metal; the moments lower that metal by about 10 meV per Pd atom) and grey Sn.", "Our list of phases has no other structure of this formula, so none was compared.", "r²SCAN puts grey tin, the reference for Sn, about 0.1 eV per atom too far below white tin, the metal (against the real difference in Mehl et al., arXiv:2010.07168). So a metal's formation energy can be about 0.1 eV too high for each Sn atom, as our fit to measured intermetallics also finds, with a wide scatter. That changes its energy above the hull only where elemental Sn is a competing phase."], "caution": "Some of these results are doubtful; see the notes after them.", "structure": {"cell": {"a": 10.241}, "sites": [["Ca", "24g", 0, 0.1804, 0.3037], ["Pd", "12e", 0.1295, 0, 0.5], ["Sn", "2a", 0, 0, 0]], "relaxed_in": "r²SCAN", "before_relaxation": {"source": "a calculated one from the Alexandria database", "space_group": "Im-3", "cell": {"a": 10.27}, "sites": [["Ca", "24g", 0, 0.1802, 0.3017], ["Pd", "12e", 0.131, 0, 0.5], ["Sn", "2a", 0, 0, 0]]}}, "values": {"formation_energy_eV_per_atom": -0.538, "energy_above_hull_meV_per_atom": 82, "cohesive_energy_eV_per_atom": 3.32, "band_gap_eV": 0.0, "states_at_fermi_level_per_eV_per_atom": 0.37, "unenhanced_sommerfeld_coefficient_mJ_per_K2_per_mol_of_atoms": 0.88, "density_g_per_cm3": 3.83, "volume_Å3_per_atom": 28.27, "magnetic_order": "ferromagnetic", "kind_of_order_is_decided_in_this_method": true, "net_moment_μB_per_formula_unit": 1.31, "formation_energy_with_spin_orbit_eV_per_atom": -0.534, "band_gap_with_spin_orbit_eV": 0.0, "dimensions_of_bonding": 3, "is_polar": false, "nearest_neighbours_Å": {"Pd–Pd": 2.65, "Ca–Pd": 2.8, "Ca–Sn": 3.62}, "neighbours": {"Ca": "3 Pd (1 at 2.80 and 2 at 3.04 Å) and 1 Sn at 3.62 Å", "Pd": "1 Pd at 2.65 Å and 6 Ca (2 at 2.80 and 4 at 3.04 Å)", "Sn": "12 Ca at 3.62 Å [icosahedron]"}, "shortest_distances_of_other_pairs_Å": {"Ca–Ca": 3.69}, "lowest_mixture_of_other_formulas": [{"formula": "Ca3Pd2", "space_group": "R-3", "share_of_atoms": 0.632, "formation_energy_eV_per_atom": -0.621, "structure_is_from": "the Materials Project"}, {"formula": "Ca7Pd3", "space_group": "Pnma", "share_of_atoms": 0.21, "formation_energy_eV_per_atom": -0.503, "structure_is_by_analogy": true}, {"formula": "Ca2Sn", "space_group": "Pnma", "share_of_atoms": 0.158, "formation_energy_eV_per_atom": -0.766, "structure_is_from": "the Materials Project"}], "energy_above_that_mixture_meV_per_atom": 82}, "notes_on_the_results": {"notes": ["DFT often gives a metal weak moments that the real one lacks, so this one's may not be real.", "Its states at the Fermi level have no value with spin–orbit coupling, since the ground state and the further runs with it and without it don't all have the same net moment, which may or may not be the coupling's doing."]}, "run_times": {"relaxation_and_ground_state": ["The learned potential PET-MAD, first guess at the structure, which DFT may not use (19 atoms): 12 s on 4 vCPUs (Intel Xeon).", "r²SCAN single point, 4 runs (19 atoms): from 26 s (4×4×4 k-mesh, light settings) to 57 s (3×3×3 k-mesh, spin-polarised) on 4 vCPUs (Intel Xeon), summing to 2.9 min.", "r²SCAN single point, 4 runs (spin-polarised, light settings): from 16 s (38 atoms, 32 k-points) to 29 s (19 atoms, 4×4×4 k-mesh) on 16 vCPUs (Intel Xeon), summing to 1.7 min.", "r²SCAN relaxation, 5 runs (19 atoms): from 13 s (6×6×6 k-mesh, 2 steps) to 46 s (6×6×6 k-mesh, spin-polarised, 2 steps) on 16 vCPUs, summing to 2.2 min.", "r²SCAN single point with band energies (19 atoms, 6×6×6 k-mesh, bands at 35 k-points, spin-polarised): 78 s on 16 vCPUs (Intel Xeon).", "r²SCAN single point with density of states (19 atoms, 32 k-points, 256-point k-mesh for the density of states, spin-polarised): 23 s on 16 vCPUs (Intel Xeon).", "r²SCAN+SOC single point with density of states (19 atoms, 32 k-points, 256-point k-mesh for the density of states): 3.8 min on 16 vCPUs (Intel Xeon).", "Together these used 2.7 vCPU-hours."]}}